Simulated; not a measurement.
{"formula": "MnAmI6", "space_group": "C2/m", "property": "band gap", "method": {"name": "HSE06, without phonons or spin–orbit coupling", "program": "dft", "known_error": "In our tests HSE06 left no gap in two magnets that are measured to have one of about 1 eV or more."}, "notes": ["The calculation keeps the crystal's symmetry, so it could miss a gap that needs orbitals or charges to order, or atoms to pair.", "The remaining notes are on the crystal's structure and ground state.", "Nearly all the compounds of Am from which the hull is built are copies of like elements' compounds, so a missing competing phase is likelier than usual.", "A partly filled 5f shell has several states in r²SCAN, and a calculation can end in one that is up to 0.1 eV per atom above the lowest, with another gap and another ranking of the magnetic orders. An order of the 5f electrons can distort a crystal far more here than it really does: in our tests it strained a cubic one by 3.5%. In our tests against measurement, r²SCAN bound trivalent americium too weakly, by about 0.8 eV for each Am atom, and tetravalent by 0.4. So it can make americium divalent where it really isn't.", "The ground state's moments on americium are the spins alone, without the orbital moments that spin–orbit coupling brings. In trivalent americium, the usual kind, the orbital moment cancels the spin, so americium may really have no moment.", "r²SCAN puts the filled 5f levels of americium too high and the empty ones too low, which can close a gap.", "r²SCAN+U+rVV10 can choose the wrong magnetic order, or give one to a crystal that really has none."], "caution": "The crystal's structure or ground state is in some doubt; see the notes after the results.", "structure": {"cell": {"a": 7.086, "b": 12.281, "c": 7.342, "beta": 89.65}, "sites": [["Mn", "2a", 0, 0, 0], ["Am", "2c", 0, 0, 0.5], ["I", "4i", 0.3279, 0, 0.7648], ["I", "8j", 0.1639, 0.1642, 0.2342]], "relaxed_in": "r²SCAN+U+rVV10 (U = 1.7 eV on Mn)", "starting_structure": "a guess, made by putting other elements into another crystal's structure, with its cell estimated from like compounds, by learned potentials and a fit to DFT's volumes"}, "values": {"band_gap_eV": 0.0, "sizes_of_the_largest_moments_within_atomic_spheres_μB": {"Am": 5.93, "Mn": 4.49, "I": 0.14}}, "ground_state": {"method": "r²SCAN+U+rVV10", "program": "dft", "energy_above_hull_meV_per_atom": 93, "band_gap_eV": 0.0, "band_gap_with_spin_orbit_eV": 0.0, "magnetic_order": "antiferromagnetic", "kind_of_order_is_decided_in_this_method": false}, "notes_on_the_results": {"notes": ["The remaining notes are on the crystal's structure and ground state.", "The crystal's structure is within 0.1 Å of space group P-31m.", "The starting and relaxed structures are both distorted forms of one more symmetric crystal, but about different axes of it. The given structure, and any values by direction, are those of one domain of that distortion. A mixture of domains, or warmth, could average the distortion out.", "The crystal comes out as a metal with its U, which suits insulators: a U favours moments, and an order of charges or orbitals that would open a gap can be missed."]}, "run_times": {"this_property": ["HSE06 single point with band energies, 2 runs (16 atoms, 18 k-points, bands at 7 k-points, spin-polarised): 26 to 57 min each on 32 vCPUs (Intel Xeon).", "PBEsol+U single point, 3 runs (16 atoms, 4 k-points, spin-polarised): 30 s to 5.9 min each on 4 vCPUs (Intel Xeon), summing to 12 min.", "PBEsol+U search for the lowest filling of the orbitals (16 atoms, 4 k-points, spin-polarised, light settings): 13 min on 4 vCPUs (Intel Xeon).", "Together these used 46 vCPU-hours."]}}